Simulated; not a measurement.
{"material": "amorphous C₅₁H₃₅Si₁₄ at 2.189 g/cm³", "family": "covalent amorphous films", "design": {"base": "C", "second": "Si", "second_percent": 14, "third": "H", "third_percent": 35, "fourth": null, "fourth_percent": 0, "packing": 90}, "nominal_atomic_percent": {"C": 51.0, "H": 35.0, "Si": 14.0}, "method": "One cell of this glass, which learned potentials quenched from the melt and DFT then relaxed. One cell's values scatter about the glass's. Springs hindered gas molecules from forming while it was hot, and where there is Si they also hinder any O from bonding to C or H. The density is an input. So fast a quench leaves far more dangling bonds than a real film has, and the composition may really crystallise or unmix. VASP then calculated the cells in r²SCAN+rVV10 at one k-point, without spin. A cell counts as relaxed if no force is over 0.15 eV/Å. A learned potential proposes how the ions follow a strain or a field, and directions in which it slides are pinned. That can leave one cell's modulus a fifth too high. The moduli are Voigt's averages, an upper bound. Neighbours are counted within 0.4 Å of the sum of their covalent radii but not across four-membered rings, and their means are over the atoms other than hydrogen. The mean bond length averages each kind of bond's median, and leaves out bonds to hydrogen. The formation energy is from the elements' crystals and molecules, whose runs had their own cutoff and k-meshes, with no correction. The electrons' responses are plain r²SCAN's. The spectrum is of independent electrons on a finer mesh, with the empty bands raised by HSE06's shift. The index is at 633 nm, from ε∞ in a finite field, with that spectrum's dispersion. A defect's absorption can pull a cell's index below √ε∞.", "check_against_measurements": {"summary": "Against measurements on deposited films, at their measured densities, this method's mean error, and its root-mean-square error in a change, were: Young's modulus 15% high and 31% (9 cases, and 4 with no value); index 31% high and 76% (10 cases, and 7 with no value); dielectric constant κ 4% low and 23% (13 cases, and 1 with no value). Over amorphous materials of all sorts, they were 1% high and 2% for 50 bond lengths, and 1% high and 13% for 53 coordination numbers. The index did no better than predicting no change. No formation energy or thermal conductivity was compared.", "properties": {"Young's modulus": {"bar": "missed, with an error in a change of 31%, against a bar of 22% and 143% for predicting no change", "least_change_taken_as_resolved": "37%"}, "dielectric constant κ": {"bar": "missed, with an error in a change of 23%, against a bar of 15% and 40% for predicting no change", "least_change_taken_as_resolved": "27%"}, "mean bond length": {"bar": "missed, with an error in a change of 2.7% among films, against a bar of 2% and 22% for predicting no change", "least_change_taken_as_resolved": "4%"}, "mean coordination number": {"bar": "missed, with an error in a change of 13% (15% among films), against a bar of 10% and 69% for predicting no change", "least_change_taken_as_resolved": "17%"}}, "failed": {"refractive index": "an error in a change of 76%, against a bar of 3.5% and 18% for predicting no change"}}, "atoms_in_the_cell": {"C": 67, "H": 46, "Si": 18}, "density_g_per_cm3": 2.189, "youngs_modulus_gpa": 170.408, "mean_coordination": 3.976, "mean_bond_length_angstrom": 1.727, "formation_energy_ev_per_atom": 0.238, "pressure_gpa": 3.643, "bulk_modulus_gpa": 102.93, "shear_modulus_gpa": 69.607, "failures": [], "structure_from_the_learned_potential": {"cubic_cell_side_angstrom": 10.096, "positions_angstrom": {"C": [[3.482, 0.707, 8.313], [9.474, 7.575, 0.54], [8.821, 4.792, 6.379], [6.325, 2.84, 0.792], [1.151, 3.259, 3.51], [10.006, 6.989, 7.038], [9.096, 3.777, 2.105], [1.983, 4.786, 6.036], [9.127, 8.67, 9.598], [6.868, 6.759, 7.213], [8.625, 0.577, 3.483], [8.911, 2.09, 9.521], [9.678, 6.104, 9.995], [4.355, 8.629, 9.851], [0.448, 9.088, 3.115], [1.004, 2.471, 1.171], [1.177, 0.647, 8.785], [9.448, 0.708, 6.837], [3.292, 5.247, 3.526], [8.473, 2.504, 2.643], [3.073, 1.081, 0.687], [6.224, 5.358, 6.969], [7.602, 8.601, 8.99], [6.098, 7.724, 1.669], [6.675, 7.333, 8.634], [8.623, 4.81, 3.204], [3.054, 4.683, 2.102], [2.129, 8.014, 8.688], [2.593, 0.29, 9.502], [4.841, 8.422, 1.159], [1.534, 4.942, 1.711], [2.566, 2.475, 0.977], [7.709, 4.756, 9.098], [3.585, 2.627, 6.483], [6.0, 6.212, 1.417], [2.853, 8.854, 9.877], [2.42, 6.534, 8.789], [1.148, 6.161, 2.601], [2.67, 2.867, 3.632], [2.485, 8.469, 1.236], [0.526, 9.939, 7.454], [1.026, 0.336, 2.646], [0.633, 3.609, 2.095], [3.044, 2.146, 7.934], [1.302, 5.42, 5.012], [1.544, 2.069, 8.345], [0.243, 1.05, 1.552], [7.969, 3.598, 6.88], [9.566, 5.573, 7.495], [4.657, 8.738, 6.777], [8.887, 2.06, 4.035], [3.531, 3.997, 4.364], [1.781, 0.672, 5.499], [3.815, 6.153, 8.408], [4.464, 5.199, 9.444], [3.242, 3.141, 2.191], [0.622, 2.872, 7.47], [8.848, 1.147, 2.083], [3.329, 4.099, 5.89], [3.648, 7.597, 1.683], [1.546, 9.608, 6.32], [6.954, 4.232, 7.818], [4.04, 0.258, 3.601], [0.047, 2.799, 4.478], [2.043, 6.087, 3.876], [8.928, 5.522, 8.831], [9.175, 9.288, 3.765]], "H": [[1.135, 8.773, 3.91], [1.316, 4.269, 3.887], [6.498, 7.446, 6.448], [4.754, 8.143, 5.883], [7.611, 4.512, 3.512], [6.219, 3.495, 8.144], [4.967, 0.651, 3.173], [5.699, 2.875, 9.995], [5.85, 3.476, 1.536], [7.008, 8.173, 1.28], [9.293, 7.382, 6.305], [4.573, 3.694, 4.17], [6.11, 7.911, 2.75], [7.535, 0.518, 3.613], [9.324, 5.513, 0.745], [0.987, 0.98, 3.515], [8.729, 0.084, 6.316], [0.842, 6.91, 6.478], [4.673, 2.57, 6.622], [6.548, 5.624, 2.147], [8.508, 5.837, 2.857], [3.693, 7.548, 2.777], [1.231, 8.696, 5.791], [8.629, 7.441, 1.224], [7.915, 6.721, 7.031], [8.435, 8.579, 3.379], [7.392, 2.614, 2.666], [6.468, 5.11, 5.927], [7.403, 3.204, 6.032], [2.352, 7.075, 4.239], [4.157, 1.132, 0.535], [8.112, 5.51, 5.969], [5.308, 9.614, 6.735], [0.143, 5.992, 2.959], [4.29, 9.407, 4.085], [4.187, 5.87, 3.577], [8.133, 0.73, 1.362], [6.302, 1.815, 1.16], [6.996, 9.236, 9.641], [4.546, 0.633, 8.554], [9.237, 9.091, 4.834], [7.658, 9.169, 8.056], [4.856, 9.398, 1.664], [8.121, 2.258, 4.779], [4.296, 2.874, 2.192], [4.234, 6.472, 5.64]], "Si": [[6.312, 5.835, 9.734], [8.049, 3.422, 0.357], [8.952, 2.244, 7.727], [0.511, 3.062, 9.59], [4.141, 5.846, 1.106], [4.351, 5.491, 6.733], [1.154, 4.637, 7.628], [1.357, 5.363, 9.914], [9.79, 0.459, 9.954], [0.301, 8.314, 8.28], [0.547, 1.849, 5.91], [9.709, 4.577, 4.802], [3.012, 9.25, 7.335], [0.835, 7.83, 1.779], [2.761, 0.007, 2.165], [3.168, 3.562, 9.358], [4.941, 7.832, 8.413], [3.165, 1.461, 4.787]]}}, "structure_relaxed_by_dft": {"cubic_cell_side_angstrom": 10.096, "positions_angstrom": {"C": [[3.503, 0.697, 8.283], [9.445, 7.596, 0.561], [8.848, 4.808, 6.402], [6.3, 2.839, 0.765], [1.121, 3.275, 3.495], [9.982, 7.003, 7.069], [9.081, 3.776, 2.112], [1.977, 4.784, 6.0], [9.113, 8.676, 9.612], [6.893, 6.752, 7.26], [8.628, 0.553, 3.485], [8.906, 2.07, 9.525], [9.61, 6.14, 10.031], [4.377, 8.649, 9.881], [0.477, 9.09, 3.124], [0.99, 2.454, 1.173], [1.19, 0.628, 8.767], [9.443, 0.668, 6.835], [3.293, 5.249, 3.503], [8.453, 2.491, 2.645], [3.085, 1.106, 0.657], [6.228, 5.375, 6.985], [7.597, 8.622, 9.03], [6.093, 7.69, 1.718], [6.685, 7.341, 8.677], [8.619, 4.804, 3.229], [3.032, 4.671, 2.087], [2.152, 8.024, 8.697], [2.619, 0.292, 9.479], [4.851, 8.414, 1.202], [1.514, 4.929, 1.692], [2.556, 2.492, 0.953], [7.71, 4.738, 9.091], [3.589, 2.608, 6.44], [5.981, 6.177, 1.454], [2.898, 8.89, 9.893], [2.41, 6.575, 8.812], [1.146, 6.163, 2.569], [2.652, 2.888, 3.617], [2.503, 8.504, 1.236], [0.548, 9.925, 7.46], [1.035, 0.349, 2.659], [0.614, 3.605, 2.082], [3.082, 2.126, 7.901], [1.321, 5.463, 5.002], [1.568, 2.064, 8.354], [0.249, 1.055, 1.569], [7.982, 3.619, 6.871], [9.56, 5.592, 7.529], [4.695, 8.737, 6.774], [8.865, 2.034, 4.038], [3.535, 4.005, 4.35], [1.779, 0.631, 5.467], [3.796, 6.182, 8.417], [4.43, 5.2, 9.443], [3.228, 3.142, 2.173], [0.637, 2.832, 7.45], [8.846, 1.13, 2.084], [3.339, 4.111, 5.881], [3.65, 7.612, 1.682], [1.522, 9.552, 6.292], [6.952, 4.228, 7.813], [4.08, 0.328, 3.585], [0.03, 2.777, 4.476], [2.047, 6.094, 3.844], [8.899, 5.548, 8.84], [9.203, 9.269, 3.775]], "H": [[1.18, 8.748, 3.899], [1.265, 4.296, 3.833], [6.592, 7.465, 6.483], [4.818, 8.106, 5.905], [7.61, 4.498, 3.558], [6.217, 3.478, 8.121], [4.977, 0.766, 3.127], [5.698, 2.856, 9.948], [5.808, 3.489, 1.49], [7.011, 8.133, 1.335], [9.229, 7.428, 6.386], [4.576, 3.686, 4.154], [6.1, 7.875, 2.805], [7.537, 0.47, 3.61], [9.265, 5.526, 0.772], [1.002, 0.986, 3.537], [8.71, 0.031, 6.343], [0.78, 6.926, 6.445], [4.684, 2.572, 6.575], [6.524, 5.57, 2.175], [8.492, 5.839, 2.895], [3.685, 7.533, 2.777], [1.149, 8.673, 5.745], [8.62, 7.503, 1.282], [7.942, 6.661, 7.129], [8.47, 8.546, 3.385], [7.37, 2.605, 2.661], [6.475, 5.154, 5.931], [7.425, 3.229, 6.01], [2.353, 7.092, 4.193], [4.171, 1.172, 0.509], [8.147, 5.528, 5.959], [5.32, 9.634, 6.704], [0.135, 6.017, 2.927], [4.383, 9.481, 4.056], [4.196, 5.868, 3.55], [8.136, 0.706, 1.354], [6.28, 1.813, 1.144], [6.993, 9.231, 9.711], [4.569, 0.618, 8.527], [9.261, 9.076, 4.849], [7.619, 9.202, 8.096], [4.895, 9.396, 1.702], [8.104, 2.23, 4.79], [4.284, 2.868, 2.184], [4.226, 6.484, 5.64]], "Si": [[6.304, 5.822, 9.755], [8.04, 3.397, 0.355], [8.971, 2.23, 7.724], [0.51, 3.03, 9.598], [4.122, 5.832, 1.104], [4.348, 5.503, 6.741], [1.212, 4.568, 7.624], [1.273, 5.376, 9.895], [9.798, 0.445, 9.96], [0.306, 8.32, 8.3], [0.537, 1.812, 5.896], [9.737, 4.569, 4.817], [3.013, 9.243, 7.285], [0.842, 7.851, 1.762], [2.778, 0.052, 2.166], [3.168, 3.548, 9.253], [4.959, 7.862, 8.42], [3.162, 1.469, 4.779]]}}, "run_times": ["melt and quenches on learned NEPs in LAMMPS, and an anneal on PET-MAD-S 1.6, 6 runs (131 to 132 atoms): 6,680 to 7,736 s each on 4 vCPUs (AMD EPYC).", "r²SCAN+rVV10 relaxation in VASP, 5 runs (131 to 132 atoms): 404 to 1,200 s each on 16 vCPUs (AMD EPYC, Intel Xeon).", "r²SCAN response to a field in VASP, with no result, 2 runs: 46 to 5,600 s each on 16 vCPUs (AMD EPYC, Intel Xeon).", "r²SCAN+rVV10 elastic constants in VASP, 5 runs (131 to 132 atoms): 619 to 1,639 s each on 16 vCPUs (AMD EPYC, Intel Xeon).", "HSE06 levels in VASP, 4 runs (131 to 132 atoms): 73 to 608 s each on 16 vCPUs (AMD EPYC, Intel Xeon).", "r²SCAN optical spectrum in VASP, 4 runs (131 to 132 atoms): 250 to 465 s each on 16 vCPUs (AMD EPYC, Intel Xeon).", "r²SCAN response to a field in VASP, 2 runs (131 to 132 atoms): 1,689 to 1,692 s each on 16 vCPUs (AMD EPYC).", "r²SCAN+rVV10 force constants in VASP, 2 runs (131 to 132 atoms): 493 to 713 s each on 16 vCPUs (AMD EPYC, Intel Xeon)."]}